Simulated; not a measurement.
{"formula": "CsYbI3", "space_group": "Pnma", "property": "refractive index and optical absorption", "method": {"name": "r²SCAN with spin–orbit coupling, by independent particles, with the shift that would give HSE06's gap without the coupling, and without excitons, local fields or phonons", "program": "dft", "known_error": "We have no test on compounds of ytterbium, and in our tests on 54 other crystals with direct gaps over 1.2 eV, it missed the refractive index measured below the gap by 3% on average."}, "notes": ["Each transition is smeared by 0.1 eV, which limits how well an onset is placed.", "HSE06 puts ytterbium's filled 4f levels too high, so a gap that starts from them is too narrow, and far too narrow with the coupling.", "The remaining notes are on the crystal's structure and ground state.", "r²SCAN binds trivalent Yb too weakly, by about 0.6 eV for each Yb atom beyond its usual error, and divalent YbCl₂ by 0.4, in our tests against measurement.", "r²SCAN puts ytterbium's filled 4f states too high, so the real gap may be much wider than r²SCAN's.", "With spin–orbit coupling a gap in r²SCAN+rVV10 is usually too narrow, so it needn't be nearer the real one than the gap without."], "caution": "Some of these results are doubtful; see the notes after them.", "values": {"refractive_index_at_long_wavelengths": 1.85, "electronic_permittivity": 3.4, "refractive_index_at_589_nm": 1.9, "refractive_index_at_589_nm_by_polarisation": {"along a": 1.91, "along b": 1.91, "along c": 1.9}, "birefringence_at_long_wavelengths": 0.009, "birefringence_at_589_nm": 0.013, "abbe_number": 15, "onset_of_direct_absorption_at_1_per_μm_eV": 2.95, "onset_above_band_gap_eV": 0.01, "onset_of_direct_absorption_at_10_per_μm_eV": 6.8, "direct_absorption_at_589_nm_per_μm": 0, "efficiency_of_an_ideal_solar_cell_0.5_μm_thick_by_direct_absorption_percent": 5.1}, "structure": {"cell": {"a": 8.636, "b": 12.192, "c": 8.382}, "sites": [["Cs", "4c", 0.0601, 0.25, 0.4805], ["Yb", "4a", 0, 0, 0], ["I", "4c", 0.5016, 0.25, 0.5598], ["I", "8d", 0.2021, 0.5296, 0.6998]], "relaxed_in": "r²SCAN+rVV10", "starting_structure": "a calculated one from the Materials Project"}, "ground_state": {"method": "r²SCAN+rVV10", "program": "dft", "energy_above_hull_meV_per_atom": 18, "magnetic_order": "none"}, "notes_on_the_results": {"notes": ["The shift to HSE06's gap, of 2.13 eV, is probably set by d or f levels. It would then be false for the other transitions, and this spectrum far from the real one.", "Every transition is moved up by 2.13 eV, which without the coupling would make the least direct gap 3.51 eV, as in HSE06. The coupling narrows r²SCAN's least direct gap by 0.58 eV, to 0.81 eV, which the shift makes 2.94 eV. It narrows r²SCAN's band gap by 0.58 eV, and the same change turns the 3.51 eV in HSE06 into 2.94 eV.", "The polarisations' onsets lie close together: their spread, from where one reaches 1 per μm to where all do, is 0.03 eV.", "Up to 10 eV, the mean ε₂, smoothed by 0.1 eV, has peaks of 0.93 at 3.7 eV, 0.70 at 4.9 eV, 5.4 at 8.0 eV and 5.7 at 9.3 eV.", "Sunlight (AM1.5G) offers 2.2 mA/cm² above the band gap of 2.94 eV, of which a film 500 nm thick on a mirror, with no reflection at its front, absorbs 2.1. With only the radiative loss of a perfect absorber with that gap, a film's efficiency would be 5.1%. That is as uncertain as the absorption near the edge.", "Without the coupling, by the same functional and shift, absorption would reach 1 per μm at 3.51 eV, which is at its band gap of 3.51 eV; the index at 589 nm would be 1.87; the Abbe number would be 22.6; a film's efficiency would be 1.2%.", "The shift exceeds the unshifted direct gap with the coupling, so the strength of the absorption near the edge is uncertain. r²SCAN misplaces the f levels of Yb, so the transitions from or to them are unreliable.", "The remaining notes are on the crystal's structure and ground state.", "The crystal lies 18 meV per atom above another structure of this formula, one from our own calculations in space group Pnma too but with its atoms arranged differently.", "The ground state's band edges weren't searched for again with spin–orbit coupling, so its gap with that may be too wide."]}, "run_times": {"this_property": ["r²SCAN single point (20 atoms, 18 k-points): 41 s on 4 vCPUs (AMD EPYC).", "r²SCAN single point (20 atoms, 54 k-points): 17 s on 16 vCPUs (AMD EPYC).", "r²SCAN single point with band energies (20 atoms, 18 k-points, bands at 47 k-points): 33 s on 16 vCPUs (AMD EPYC).", "r²SCAN single point with band energies (20 atoms, 18 k-points, bands at 4 k-points): 38 s on 4 vCPUs (AMD EPYC).", "HSE06 single point with band energies (20 atoms, 12 k-points, bands at 6 k-points): 6.6 min on 32 vCPUs (AMD EPYC).", "r²SCAN+SOC single point with band energies (20 atoms, 18 k-points, with a search for the band edges over many further k-points): 61 s on 16 vCPUs (AMD EPYC).", "r²SCAN+SOC single point with independent-particle optics (20 atoms, 32 k-points, 256-point k-mesh for the optics, 330 empty bands): 2.1 h on 32 vCPUs (AMD EPYC).", "r²SCAN single point with independent-particle optics (20 atoms, 32 k-points, 256-point k-mesh for the optics, 333 bands): 2.6 min on 16 vCPUs (AMD EPYC).", "r²SCAN single point with independent-particle optics (20 atoms, 24 k-points, 12-point k-mesh for the optics, 333 bands, k·p interpolation between the k-points): 3.8 min on 4 vCPUs (AMD EPYC).", "Together these used 72 vCPU-hours."]}}